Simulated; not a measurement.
{"formula": "Ba10Cu5O17", "space_group": "P-1", "property": "vacancy", "of": {"defect": "Cu vacancy", "charge": 0}, "method": {"name": "r²SCAN supercell, relaxed in a fixed cell", "program": "dft", "known_error": "In 25 pure metals the vacancy's energy was 0.3 eV from the measured one on average and up to 1.1 eV off; no alloy or metallic compound was checked, and of magnetic compounds only two oxides, whose O vacancies were 0.3 and 0.9 eV too high."}, "notes": ["An element's sites are numbered in the order in which the structure lists them.", "The remaining notes are on the crystal's structure and ground state.", "Without a U, r²SCAN can turn an insulating oxide or halide with moments into a metal.", "r²SCAN can give a metal moments that are too large, or that the real one lacks, and can choose the wrong order."], "structure": {"cell": {"a": 5.707, "b": 8.989, "c": 10.693, "alpha": 93.84, "beta": 91.67, "gamma": 107.13}, "sites": [["Ba", "2i", 0.0351, 0.0304, 0.684], ["Ba", "2i", 0.1995, 0.3733, 0.9109], ["Ba", "2i", 0.2185, 0.4288, 0.283], ["Ba", "2i", 0.3956, 0.7729, 0.5127], ["Ba", "2i", 0.4111, 0.8253, 0.882], ["Cu", "1a", 0, 0, 0], ["Cu", "2i", 0.2074, 0.3988, 0.6008], ["Cu", "2i", 0.3831, 0.7929, 0.206], ["O", "1h", 0.5, 0.5, 0.5], ["O", "2i", 0.0774, 0.6917, 0.3072], ["O", "2i", 0.0884, 0.1759, 0.1161], ["O", "2i", 0.0988, 0.2291, 0.4747], ["O", "2i", 0.2786, 0.0854, 0.914], ["O", "2i", 0.28, 0.5842, 0.711], ["O", "2i", 0.2849, 0.632, 0.0748], ["O", "2i", 0.4107, 0.2968, 0.7036], ["O", "2i", 0.4524, 0.9812, 0.3089]], "relaxed_in": "r²SCAN", "starting_structure": "a calculated one from the Materials Project"}, "values": {"formation_energy_with_its_atom_put_in_its_element_eV": null, "element_as": null, "change_of_net_moment_muB": null}, "ground_state": {"method": "r²SCAN", "program": "dft", "energy_above_hull_meV_per_atom": 40, "magnetic_order": "antiferromagnetic"}, "notes_on_the_results": {"notes": ["Its energy isn't settled. It changes the moments of atoms over 5.2 Å away by up to 0.5 μB, so the supercell has left the crystal's magnetic state. In a supercell of 64 atoms that repeats every 9.0 Å, the calculation gave 2.30 eV for the vacancy on Cu3, against fcc Cu (space group Fm-3m). The vacancy is set against the supercell relaxed without it, which lies 0.04 eV under the undistorted crystal. The cell's net moment changed by 0.99 μB. A lone vacancy's energy in this crystal may be very different, so nothing here counts as a value. A learned potential (PET-OMat) gave DFT its first guess."]}, "run_times": {"this_property": ["The learned potential PET-OMat, relaxations of a supercell with a vacancy (63 atoms, 3 defect positions): 1.7 min on 16 vCPUs (Intel Xeon).", "r²SCAN relaxation in a fixed cell, 11 runs (18 k-points, spin-polarised): from 2.4 min (63 atoms, 8 steps) to 6.3 min (63 atoms, 17 steps) on 16 vCPUs (AMD EPYC), summing to 45 min.", "r²SCAN single point, 7 runs (spin-polarised): from 50 s (63 atoms, 18 k-points) to 16 min (64 atoms, 144 k-points) on 16 vCPUs (AMD EPYC), summing to 42 min.", "Together these used 24 vCPU-hours.", "Its runs, timed or not, include those on the perfect crystal, but not any shared ones behind its element's energy."]}}